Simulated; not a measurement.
{"formula": "SrRhGe2Si", "space_group": "I4mm", "property": "electric field gradients and quadrupole couplings", "method": {"name": "r²SCAN", "program": "dft", "known_error": "In our tests on 74 crystals, 83 quadrupole couplings of various elements lay typically 10% from the measured ones, and within 25% four times in five, though small ones can be far off."}, "notes": ["The gradients are for atoms at rest. Vzz is the tensor's principal value of largest size. A coupling is the size of eQVzz/h, for the isotope's tabulated quadrupole moment Q (Stone, IAEA, INDC(NDS)-0833, 2021)."], "caution": "Some of these results are doubtful; see the notes after them.", "values": {"sites": {"Sr": {"Vzz_1e21_V_per_m2": 2.18, "asymmetry": 0.0, "isotope": "87Sr", "quadrupole_coupling_size_MHz": 16.1, "highest_NQR_line_MHz": 2.68}, "Rh": {"Vzz_1e21_V_per_m2": -1.5, "asymmetry": 0.0}, "Ge": {"Vzz_1e21_V_per_m2": 13.6, "asymmetry": 0.29, "Vzz_axis": "at right angles to c", "isotope": "73Ge", "quadrupole_coupling_size_MHz": 64.4, "highest_NQR_line_MHz": 10.7}, "Si": {"Vzz_1e21_V_per_m2": -3.6, "asymmetry": 0.0}}}, "structure": {"cell": {"a": 4.423, "c": 9.934}, "sites": [["Sr", "2a", 0, 0, 0], ["Rh", "2a", 0, 0, 0.3584], ["Ge", "4b", 0, 0.5, 0.2463], ["Si", "2a", 0, 0, 0.5936]], "relaxed_in": "r²SCAN", "starting_structure": "a calculated one from the Open Quantum Materials Database"}, "ground_state": {"method": "r²SCAN", "program": "dft", "energy_above_hull_meV_per_atom": 88, "magnetic_order": "none"}, "notes_on_the_results": {"notes": ["By Löwdin's projections, Ge's p orbital along the axis of Vzz holds 0.74 electrons, and the two across it 0.96 each on average. These counts move charge from anions to cations, so they compare only between sites with like neighbours, and to about 0.03 electron. In our tests such counts followed large changes of a gradient, but not always those of about 10%.", "At Sr, Rh and Si, a coarser mesh of k-points may change the gradient by up to a quarter, or by 0.04 × 10²¹ V/m² where it is small."]}, "run_times": {"this_property": ["r²SCAN single point with electric field gradients, 2 runs (5 atoms): 24 s (2,025 k-points) and 45 s (4,500 k-points) on 4 vCPUs (AMD EPYC).", "r²SCAN single point (5 atoms, 972 k-points): 18 s on 4 vCPUs (AMD EPYC).", "Together these used 5.8 vCPU-minutes."]}}